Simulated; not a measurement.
{"formula": "GaAl2Te3", "space_group": "C2/m", "property": "Seebeck coefficient against doping and temperature", "of": {"carriers": "holes"}, "method": {"name": "Boltzmann equation at a constant relaxation time, on HSE06's bands with spin–orbit coupling, as our own script fitted them to its levels and r²SCAN's", "program": "The DFT code and BoltzTraP2 26.3.1", "known_error": "In our only tests with gaps over 1 eV in r²SCAN, on three oxides and TiCoSb, whose gaps reach 2.2 eV, it fell short of all 14 measured coefficients, typically by a third. Our checks add no k-points between the lines that a note describes, so a value can occasionally be off by several times what they show, above all where many bands cross near an edge, as in a supercell."}, "notes": ["Each mass is that of one parabolic band with as many holes and the same conductivity or Seebeck coefficient.", "The values without an axis are for grains of all orientations side by side. In so low a symmetry the axes are the conductivity's principal ones, which are found anew at each doping and temperature.", "While one sign of carrier conducts, the coefficient depends on how the relaxation time changes with energy, and not on its length. The second set of values has scattering in proportion to the density of states, which in doped crystals missed measurements by more, nearly always falling short, and sometimes had the wrong sign.", "The highest power factor is sought among the dopings of 10¹⁷ to 10²¹ per cm³ that give the coefficient the carriers' own sign, and leave the Fermi level within 0.5 eV of the gap.", "Doping only moves the Fermi level in the static crystal's bands, which is crude at 10²¹ per cm³. Phonon drag and polarons are left out, and whether the crystal can be so doped or so heated isn't calculated.", "The remaining notes are on the crystal's structure and ground state.", "The gap in r²SCAN+rVV10 is typically 20 to 30% too narrow, by our tests."], "values": {"net_doping_per_cm3": [1e+18, 1e+19, 1e+20, 1e+21], "seebeck_coefficient_microvolt_per_K": {"300 K": [505, 309, 130, 29], "600 K": [588, 390, 198, 58], "900 K": [637, 439, 244, 86]}, "seebeck_coefficient_with_scattering_by_density_of_states_microvolt_per_K": {"300 K": [446, 256, 110, 5], "600 K": [549, 352, 166, 16], "900 K": [594, 396, 202, 33]}, "seebeck_coefficient_by_axis_microvolt_per_K": {"best conducting": {"300 K": [497, 301, 123, 26], "600 K": [579, 381, 190, 51], "900 K": [626, 428, 234, 75]}, "second": {"300 K": [524, 328, 143, 33], "600 K": [600, 402, 207, 66], "900 K": [648, 450, 254, 97]}, "third": {"300 K": [506, 310, 130, 29], "600 K": [600, 403, 214, 63], "900 K": [656, 458, 265, 97]}}, "conductivity_over_relaxation_time_1e18_per_ohm_m_s": {"300 K": [0.046, 0.45, 4.0, 30], "600 K": [0.039, 0.39, 3.7, 29], "900 K": [0.035, 0.35, 3.4, 27]}, "conductivity_over_relaxation_time_by_axis_1e18_per_ohm_m_s": {"best conducting": {"300 K": [0.087, 0.85, 7.2, 46], "600 K": [0.07, 0.69, 6.4, 44], "900 K": [0.06, 0.6, 5.7, 41]}, "second": {"300 K": [0.035, 0.35, 3.5, 29], "600 K": [0.034, 0.34, 3.4, 29], "900 K": [0.033, 0.33, 3.2, 28]}, "third": {"300 K": [0.016, 0.16, 1.4, 14], "600 K": [0.014, 0.14, 1.3, 13], "900 K": [0.014, 0.14, 1.3, 13]}}, "undoped_seebeck_coefficient_microvolt_per_K": {"900 K": -265}, "undoped_seebeck_coefficient_with_scattering_by_density_of_states_microvolt_per_K": {"900 K": 86}, "undoped_seebeck_coefficient_by_axis_microvolt_per_K": {"best conducting": {"900 K": -55}, "second": {"900 K": -683}, "third": {"900 K": -124}}, "undoped_conductivity_over_relaxation_time_1e18_per_ohm_m_s": {"900 K": 7.5e-05}, "undoped_conductivity_over_relaxation_time_by_axis_1e18_per_ohm_m_s": {"best conducting": {"900 K": 9.6e-05}, "second": {"900 K": 6.8e-05}, "third": {"900 K": 6e-05}}, "undoped_carriers_of_each_sign_per_cm3": {"900 K": 860000000000000.0}, "fermi_level_below_the_valence_band_top_eV": {"300 K": [-0.09, -0.02, 0.06, 0.31], "600 K": [-0.23, -0.11, 0.03, 0.3], "900 K": [-0.4, -0.22, -0.02, 0.28]}, "conductivity_mass_in_electron_masses": {"300 K": [0.61, 0.62, 0.7, 0.95], "600 K": [0.72, 0.72, 0.76, 0.98], "900 K": [0.79, 0.8, 0.82, 1.0]}, "seebeck_mass_in_electron_masses": {"300 K": [1.1, 1.1, 1.1, 0.95], "600 K": [1.0, 1.0, 1.0, 0.98], "900 K": [1.0, 1.0, 1.0, 1.0]}, "highest_power_factor_over_relaxation_time_1e10_W_per_m_K2_s": {"300 K": 7.0, "600 K": 15, "900 K": 25}, "doping_at_that_power_factor_per_cm3": {"300 K": 6e+19, "600 K": 2e+20, "900 K": 3e+20}, "seebeck_coefficient_at_that_power_factor_microvolt_per_K": {"300 K": 163, "600 K": 160, "900 K": 158}, "gap_of_these_bands_eV": 1.92}, "structure": {"cell": {"a": 17.849, "b": 4.083, "c": 10.626, "beta": 105.17}, "sites": [["Ga", "4i", 0.2403, 0, 0.3103], ["Al", "4i", 0.1356, 0, 0.4232], ["Al", "4i", 0.4342, 0, 0.9159], ["Te", "4i", 0.1576, 0, 0.0587], ["Te", "4i", 0.1606, 0, 0.6785], ["Te", "4i", 0.4577, 0, 0.6734]], "relaxed_in": "r²SCAN+rVV10", "starting_structure": "a calculated one from the Open Quantum Materials Database"}, "ground_state": {"method": "r²SCAN+rVV10", "program": "dft", "energy_above_hull_meV_per_atom": 0, "magnetic_order": "none"}, "notes_on_the_results": {"notes": ["The bands are r²SCAN's, corrected by a fit to HSE06's own levels at 48 k-points. Near the edges the fit misses a point that is left out of it by about 8 meV, on average.", "The bands have a gap of 1.92 eV, against a gap of 1.61 eV in r²SCAN with spin–orbit coupling.", "Within 0.3 eV of their top, the valence bands have maxima at the zone-boundary point k = (1, 0, −0.5) (one valley), at a point near k = (0.79, 0, 0.08) (2 valleys, 0.02 eV lower) and at the zone-boundary point k = (1, 0, 0) (one valley, 0.13 eV lower). Here k is in the reciprocal axes of the conventional cell. Valleys with a barrier of under 15 meV between them count as one. Where two bands cross, the interpolation can make the crossing look like a valley.", "The sums count the calculated bands' states within 1.2 eV of the band edges, with BoltzTraP2's limit on the Fermi function's argument (fd._FD_XMAX) set to 60. For the second set, our script finds the mean squared velocity at each energy in bins of 0.005 meV, on up to eight randomly shifted k-meshes.", "BoltzTraP2 interpolated the bands from 1,504 k-points that symmetry leaves distinct, and misses further points near the edges by about 1 meV. The crystal's lattice planes lie up to 10.3 Å apart, so each k-point near a band edge was put on a line of 12 across the zone, at right angles to those planes. As a check, the sums were repeated with lines of half as many, and with a Fourier series that is smoother from one line to the next, each time with other random shifts. That changes the given tables of Seebeck coefficients and conductivities by 4% or less, with a coefficient's size taken as at least 86 μV/K and at most 500.", "The undoped values hang on the gap, and the coefficient above all on the assumption that electrons and holes have the same relaxation time. At 900 K the two sets disagree even in its sign, so the bands alone don't settle it. At 900 K they hold only for a perfect crystal, since a real one's defects can outnumber so few carriers. At 300 and 600 K so few carriers cross the gap that they aren't given."]}, "run_times": {"this_property": ["r²SCAN single point, 2 runs (12 atoms): 12 s (36 k-points) and 23 s (120 k-points) on 4 vCPUs (AMD EPYC).", "r²SCAN single point with band energies, 2 runs (12 atoms, 36 k-points): 9 s (bands at 63 k-points) and 11 s (bands at 62 k-points) on 16 vCPUs (AMD EPYC).", "r²SCAN single point with band energies, 2 runs (12 atoms, 36 k-points): 14 s (bands at 11 k-points) and 17 s (bands at 22 k-points) on 4 vCPUs (AMD EPYC).", "r²SCAN+SOC single point with band energies, 10 runs (12 atoms, 36 k-points): from 7 s (bands at 6 k-points) to 57 s (bands at 107 k-points) on 16 vCPUs, summing to 5.4 min.", "Gaussian-process model of a hybrid's correction to the bands, 4 runs: 2 s each on 4 vCPUs (AMD EPYC), summing to 8 s.", "HSE06+SOC single point with band energies, 4 runs (12 atoms, 15 k-points, light settings): from 54 s (bands at 9 k-points) to 80 s (bands at 12 k-points) on 32 vCPUs (AMD EPYC), summing to 4.6 min.", "r²SCAN+SOC single point with band energies, 10 runs (12 atoms, 36 k-points): from 35 s to 4.4 min (both of those: bands at 100 k-points) on 16 vCPUs (Intel Xeon), summing to 16 min.", "BoltzTraP2, band interpolation and Boltzmann transport, 3 runs (12 atoms, 11 bands): from 28 s to 58 s (both of those: 1,504 irreducible k-points) on 4 vCPUs (AMD EPYC), summing to 2.3 min.", "BoltzTraP2, band interpolation and search for valleys (12 atoms, 11 bands, 509 irreducible k-points): 17 s on 4 vCPUs (AMD EPYC).", "Together these used 8.4 vCPU-hours."]}}